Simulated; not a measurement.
{"material": "amorphous Hf₆₈Ta₂₀Si₁₂ oxide", "family": "amorphous high-κ oxides", "design": {"base": "Hf", "second": "Ta", "second_percent": 20, "third": "Si", "third_percent": 12, "fourth": null, "fourth_percent": 0, "nitrogen": 0}, "nominal_atomic_percent": {"Hf": 21.94, "O": 67.74, "Si": 3.87, "Ta": 6.45}, "method": "One cell of this glass, which learned potentials quenched from the melt and DFT then relaxed. One cell's values scatter about the glass's. Springs kept the hot anions from pairing. So fast a quench leaves more disorder than a real glass has, and the composition may really crystallise or unmix. VASP then calculated the cells in r²SCAN+rVV10 at one k-point, without spin. A cell counts as relaxed if no force is over 0.15 eV/Å. A learned potential proposes how the ions follow a strain or a field, and directions in which it slides are pinned. That can leave one cell's modulus a fifth too high. The moduli are Voigt's averages, an upper bound. Neighbours are counted within 1.32 times the cation's usual distance to its three nearest anions, and their means are over the cations. The mean bond length averages each kind of bond's median. The formation energy is from the elements' crystals and molecules, whose runs had their own cutoff and k-meshes, with no correction. The electrons' responses are plain r²SCAN's. The spectrum is of independent electrons on a finer mesh, with the empty bands raised by HSE06's shift. Tauc's line is fitted where α is 30,000 to 200,000 per cm, and no gap is given where it ends well below the cells' lowest transitions. The index is at 633 nm, from ε∞ in a finite field, with that spectrum's dispersion.", "check_against_measurements": {"summary": "Against measurements on dense films and bulk glasses of oxides and oxynitrides, this method's mean error, and its root-mean-square error in a change, were: density 1% low and 5% (45 cases); Young's modulus 18% low and 21% (29 cases); index 1% high and 3% (34 cases); dielectric constant κ 3% low and 37% (76 cases); Tauc gap 13% low and 23% (31 cases, and 1 with no value). Over amorphous materials of all sorts, they were 1% high and 2% for 50 bond lengths, and 1% high and 13% for 53 coordination numbers. No formation energy or thermal conductivity was compared.", "properties": {"density": {"bar": "met", "least_change_taken_as_resolved": "12%"}, "Young's modulus": {"bar": "missed, with an error in a change of 21% (23% among films), against a bar of 11% and 64% for predicting no change", "least_change_taken_as_resolved": "26%"}, "refractive index": {"bar": "missed, with an error in a change of 4.1% among films, against a bar of 3.5% and 19% for predicting no change", "least_change_taken_as_resolved": "7%"}, "dielectric constant κ": {"bar": "missed, with an error in a change of 37% (45% among films), against a bar of 15% and 90% for predicting no change", "least_change_taken_as_resolved": "57%"}, "Tauc gap": {"bar": "missed, with an error in a change of 23%, against a bar of 9% and 39% for predicting no change", "least_change_taken_as_resolved": "26%"}, "mean bond length": {"bar": "missed, with an error in a change of 2.7% among films, against a bar of 2% and 22% for predicting no change", "least_change_taken_as_resolved": "4%"}, "mean coordination number": {"bar": "missed, with an error in a change of 13% (15% among films), against a bar of 10% and 69% for predicting no change", "least_change_taken_as_resolved": "17%"}}}, "atoms_in_the_cell": {"Hf": 22, "O": 67, "Si": 4, "Ta": 6}, "density_g_per_cm3": 8.639, "youngs_modulus_gpa": 153.945, "mean_coordination": 6.219, "mean_bond_length_angstrom": 2.047, "formation_energy_ev_per_atom": -3.501, "bulk_modulus_gpa": 122.603, "shear_modulus_gpa": 59.635, "failures": [], "structure_from_the_learned_potential": {"cubic_cell_side_angstrom": 10.646, "positions_angstrom": {"Hf": [[8.086, 1.582, 3.052], [0.28, 1.08, 8.003], [1.466, 6.84, 5.849], [10.263, 7.308, 3.235], [8.098, 4.955, 8.208], [5.962, 10.59, 5.645], [0.719, 1.742, 2.866], [4.734, 7.63, 4.795], [8.939, 2.592, 5.926], [3.816, 5.258, 9.746], [1.239, 4.268, 8.026], [0.016, 6.644, 9.661], [5.175, 0.202, 2.415], [6.112, 3.437, 0.564], [4.768, 4.899, 6.621], [10.279, 3.317, 0.136], [7.415, 5.166, 4.391], [5.751, 10.604, 9.522], [9.381, 9.906, 5.349], [3.931, 1.819, 7.527], [2.647, 1.809, 0.311], [4.297, 3.031, 3.842]], "O": [[5.074, 9.49, 4.036], [4.97, 8.703, 6.564], [1.177, 0.435, 1.292], [6.924, 4.825, 2.086], [5.713, 0.852, 7.491], [6.257, 9.939, 0.74], [8.53, 6.379, 9.823], [7.194, 10.387, 2.9], [2.255, 3.306, 3.806], [8.104, 4.031, 10.64], [3.533, 6.202, 5.611], [9.865, 0.627, 3.864], [3.76, 1.708, 2.066], [7.656, 0.006, 8.878], [7.612, 9.016, 6.078], [4.061, 3.056, 5.931], [9.483, 1.736, 9.579], [2.08, 1.214, 7.105], [1.401, 8.037, 0.15], [7.962, 2.751, 7.791], [9.155, 10.186, 0.852], [1.283, 2.643, 9.425], [10.473, 7.923, 5.173], [1.817, 5.391, 9.794], [3.669, 9.732, 1.492], [0.543, 10.011, 6.477], [4.488, 4.521, 2.388], [9.554, 2.3, 1.826], [0.909, 6.502, 7.727], [10.534, 3.179, 4.413], [10.09, 4.626, 8.952], [3.761, 6.778, 0.592], [3.946, 0.351, 6.002], [8.823, 8.749, 3.462], [1.295, 3.024, 1.31], [4.208, 6.598, 8.157], [6.978, 7.359, 1.305], [4.447, 9.124, 9.123], [6.556, 7.886, 8.316], [10.087, 8.593, 9.349], [8.872, 5.861, 3.1], [1.159, 10.617, 9.462], [5.601, 4.383, 4.771], [6.415, 2.002, 1.919], [1.291, 8.327, 2.714], [7.926, 3.202, 4.14], [7.731, 0.877, 5.142], [3.952, 1.093, 9.508], [0.001, 2.887, 7.092], [4.083, 3.421, 10.61], [3.811, 7.234, 2.945], [10.244, 5.306, 0.818], [1.516, 4.675, 6.04], [9.322, 0.727, 6.86], [2.607, 8.517, 5.349], [0.922, 5.774, 4.013], [9.474, 7.679, 1.278], [3.387, 4.008, 8.061], [8.637, 6.752, 7.303], [8.4, 4.577, 6.143], [6.118, 6.723, 3.578], [1.891, 0.509, 4.046], [6.618, 1.986, 9.874], [5.695, 5.441, 0.066], [6.121, 4.686, 8.082], [5.363, 1.354, 4.171], [6.383, 6.595, 5.985]], "Si": [[4.946, 8.045, 8.077], [1.12, 4.213, 4.533], [7.364, 7.612, 6.922], [7.959, 1.592, 8.962]], "Ta": [[0.209, 9.623, 0.039], [5.252, 6.144, 1.902], [2.221, 10.357, 5.631], [8.347, 5.818, 1.013], [7.921, 9.048, 1.704], [2.762, 8.16, 1.589]]}}, "structure_relaxed_by_dft": {"cubic_cell_side_angstrom": 10.6, "positions_angstrom": {"Hf": [[8.052, 1.574, 3.026], [0.299, 1.023, 8.018], [1.464, 6.84, 5.819], [10.218, 7.315, 3.203], [8.047, 4.904, 8.212], [5.955, 10.535, 5.603], [0.725, 1.776, 2.884], [4.703, 7.597, 4.767], [8.917, 2.567, 5.912], [3.792, 5.197, 9.7], [1.234, 4.228, 7.979], [0.029, 6.657, 9.568], [5.121, 0.206, 2.401], [6.053, 3.401, 0.539], [4.74, 4.869, 6.574], [10.257, 3.321, 0.128], [7.389, 5.129, 4.37], [5.732, 10.516, 9.465], [9.347, 9.869, 5.346], [3.957, 1.817, 7.5], [2.567, 1.651, 0.269], [4.267, 3.01, 3.8]], "O": [[5.024, 9.443, 3.997], [4.947, 8.656, 6.533], [1.122, 0.386, 1.391], [6.901, 4.786, 2.06], [5.747, 0.846, 7.451], [6.223, 9.887, 0.749], [8.504, 6.397, 9.776], [7.125, 10.352, 2.92], [2.231, 3.343, 3.759], [8.058, 4.038, 10.545], [3.504, 6.156, 5.546], [9.832, 0.651, 3.882], [3.706, 1.688, 2.054], [7.647, 10.548, 8.866], [7.577, 8.966, 6.053], [4.011, 3.033, 5.877], [9.469, 1.703, 9.563], [2.108, 1.175, 7.136], [1.383, 7.965, 0.117], [7.96, 2.735, 7.791], [9.08, 10.215, 0.882], [1.286, 2.62, 9.375], [10.434, 7.932, 5.141], [1.789, 5.355, 9.736], [3.631, 9.737, 1.378], [0.553, 9.972, 6.501], [4.468, 4.483, 2.34], [9.513, 2.338, 1.821], [0.915, 6.52, 7.69], [10.473, 3.202, 4.397], [10.046, 4.608, 8.902], [3.749, 6.742, 0.556], [3.961, 0.34, 6.012], [8.761, 8.734, 3.458], [1.315, 2.964, 1.273], [4.181, 6.534, 8.091], [6.958, 7.317, 1.299], [4.381, 9.053, 9.095], [6.518, 7.854, 8.3], [10.077, 8.668, 9.279], [8.824, 5.869, 3.071], [1.249, 0.044, 9.582], [5.578, 4.347, 4.733], [6.355, 2.004, 1.925], [1.278, 8.337, 2.654], [7.906, 3.189, 4.115], [7.716, 0.88, 5.123], [3.979, 1.069, 9.46], [0.037, 2.814, 7.061], [4.059, 3.368, 10.532], [3.797, 7.231, 2.899], [10.211, 5.304, 0.82], [1.461, 4.69, 6.008], [9.261, 0.703, 6.884], [2.606, 8.488, 5.322], [0.917, 5.796, 3.964], [9.467, 7.73, 1.251], [3.354, 3.982, 7.999], [8.614, 6.708, 7.291], [8.352, 4.543, 6.137], [6.091, 6.676, 3.564], [1.918, 0.579, 4.071], [6.62, 1.932, 9.852], [5.675, 5.41, 0.043], [6.059, 4.607, 8.065], [5.338, 1.346, 4.158], [6.345, 6.55, 5.975]], "Si": [[4.904, 7.988, 8.042], [1.1, 4.242, 4.494], [7.338, 7.567, 6.908], [7.951, 1.539, 8.927]], "Ta": [[0.182, 9.581, 0.133], [5.231, 6.115, 1.88], [2.228, 10.334, 5.641], [8.313, 5.785, 0.993], [7.863, 9.03, 1.708], [2.758, 8.137, 1.528]]}}, "run_times": ["melt and quench on the learned potential PET-MAD-S 1.6 (with VASP's single points, to correct its pressure), 6 runs (96 to 103 atoms): 5,696 to 6,505 s each on 4 vCPUs (AMD EPYC).", "r²SCAN+rVV10 relaxation in VASP, 6 runs (96 to 103 atoms): 286 to 628 s each on 16 vCPUs (AMD EPYC).", "r²SCAN response to a field in VASP, 4 runs (96 to 103 atoms): 1,604 to 3,162 s each on 16 vCPUs (AMD EPYC).", "r²SCAN+rVV10 force constants in VASP, 4 runs (96 to 103 atoms): 616 to 1,574 s each on 16 vCPUs (AMD EPYC).", "r²SCAN+rVV10 elastic constants in VASP, 5 runs (96 to 103 atoms): 809 to 3,695 s each on 16 vCPUs (AMD EPYC, Intel Xeon).", "HSE06 levels in VASP, 4 runs (96 to 103 atoms): 265 to 429 s each on 16 vCPUs (AMD EPYC).", "r²SCAN optical spectrum in VASP, 4 runs (96 to 103 atoms): 784 to 995 s each on 16 vCPUs (AMD EPYC).", "r²SCAN+rVV10 elastic constants in VASP, with no result: 1,272 s on 16 vCPUs (AMD EPYC)."]}